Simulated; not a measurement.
{"material": "amorphous SiO₂/largely crystalline HfO₂ with an oxide layer of 75% Al and 25% V", "family": "dipole layers between amorphous silica and largely crystalline hafnia", "design": {"dopant": "V", "codopant": "Al", "share": 75}, "added_cations_1e14_per_cm2": {"Al": 5.44, "V": 1.81}, "method": "Learned potentials made this structure. NEP89 quenched the two films, and PET-MAD relaxed them, and then, with every mass set to 25 u, melted the middle of the stack at 5000 K, held it at 3200 K for 4.5 ps, cooled it to 1400 K in 9 ps and then to 100 K, and relaxed it. r²SCAN at 500 eV (PAW, Γ point, dipole correction) then relaxed it for up to 12 steps, towards 0.12 eV/Å. Atoms tagged 0 stayed where the potentials put them, and those tagged 2 moved as one body. The undoped stacks' and crystalline oxides' values were calculated beforehand in the DFT code, with the same PAW files. A threshold shift is the vacuum step of a blank, which is the same stack with a layer of HfO₂, less this stack's.", "check_against_measurements": "This method missed its check: for six elements, differences between mean shifts were 0.32 V off, where 0.25 was allowed and predicting no change gives 0.44. That supports a large change's direction, and not its size. The other quantities are unchecked. Measured with Al alone, in other stacks: +40 mV for each 10¹⁴/cm² (Suarez-Segovia et al., IEEE Electron Device Letters), and +0.12 V for 0.56 nm of its oxide (Zheng et al., IEEE Transactions on Electron Devices, 2022). No measured shift was compared for V.", "limits": "There is no silicon channel, gate metal or fixed charge, and the layer was put at the interface by hand. The potentials have no explicit long-range electrostatics. PET-MAD's energies favour large dipoles more than r²SCAN's do, so it probably exaggerates differences between layers. The slab's free faces can set its gap. The melt's height is fixed by an assumed volume for each oxide, which the added thickness mostly repeats.", "note": "This is one small glass. Its step scatters from glass to glass by 0.6 to 1.2 V, depending on the layer, so only the mean of many is a prediction. A state's shares are as the DFT code divides it among the atoms, and another division would give other shares.", "zero_of_the_shifts": "The blank only adds HfO₂ to HfO₂, which should shift nothing, yet its vacuum step lies 0.26 ± 0.05 V from that of the stack with no layer, for an unknown cause. So the zero of these shifts is unsure by about that much, and those from the blank were mostly more negative than the measured ones.", "threshold_shift_of_all_cells_V": {"mean": 0.284, "standard_error": 0.077, "cells": 127, "mean_from_the_stack_with_no_layer": 0.555}, "r2SCAN": {"vacuum_step_hafnia_less_silica_eV": -1.505, "slab_gap_eV": 2.388, "highest_filled_state_shares": {"O": 0.95, "Si": 0.0, "Hf": 0.05, "Al": 0.0, "V": 0.0}, "lowest_empty_state_shares": {"O": 0.26, "Si": 0.01, "Hf": 0.01, "Al": 0.01, "V": 0.71}, "threshold_shift_V": -0.494, "largest_force_left_eV_per_angstrom": 0.046, "dopants": {"Al": {"effective_coordination_number": 4.03, "oxygen_bond_angstrom": 1.769, "share_of_its_oxygens_on_Si": 0.17, "share_of_its_oxygens_on_Hf": 0.72}, "V": {"effective_coordination_number": 3.87, "oxygen_bond_angstrom": 1.704, "share_of_its_oxygens_on_Si": 0.14, "share_of_its_oxygens_on_Hf": 0.43}}, "Si_O_Si_bridges": 45, "oxygens_on_one_Si": 6, "O_O_bonds": 0}, "HSE06_on_that_structure": {"vacuum_step_hafnia_less_silica_eV": -1.602, "slab_gap_eV": 3.58}, "structure_from_the_learned_potentials": {"cell_angstrom": [10.5, 10.5, 29.0], "elements": "O O O O Si O O Si O O O Si O O Si O O Si O O O O O O O O O O Si O Si O Si O O Si O Si O O O O Si O Si O O Si O O Si Si Si O O Si O O O O O Si Si O Si Si O Si Si Si O O O O O O O O O O O Hf Hf O Hf Hf O O O O O O O O O O O O O Hf O Hf O Hf O O O Hf O O O O Hf O O O O O Hf O Hf O Hf Hf Hf Hf Hf Hf Hf Hf O O O Hf Hf O O Hf O O O Hf O Hf O O O Al O O V Al O O O V O O Al Al O O Al O Al O", "tags": "1011110101001111001100110100100110001000100101010101011100000001010010011121111122212121112221212222221212111222111122121121111121221222222211121111111111111111111111", "positions_angstrom": [[1.283, 1.79, 10.112], [8.316, 8.392, 5.538], [6.361, 5.489, 11.253], [3.945, 1.613, 10.25], [2.575, 1.96, 11.124], [10.279, 2.822, 12.488], [6.318, 6.711, 5.359], [4.843, 0.322, 9.724], [1.421, 1.264, 5.613], [5.084, 7.514, 12.212], [6.534, 1.057, 6.038], [5.37, 5.598, 6.051], [3.037, 7.566, 8.764], [8.507, 4.616, 12.267], [8.741, 8.579, 11.496], [2.409, 0.964, 12.388], [9.181, 1.003, 5.679], [1.27, 0.757, 8.91], [7.967, 7.351, 12.238], [8.374, 10.026, 12.136], [0.269, 9.429, 5.814], [5.67, 9.144, 5.846], [6.299, 9.923, 17.555], [1.908, 4.119, 14.024], [2.613, 5.385, 7.654], [5.222, 7.094, 15.251], [7.86, 4.992, 8.215], [8.038, 2.604, 7.396], [7.895, 5.903, 11.5], [3.978, 0.631, 5.814], [2.709, 4.539, 6.27], [8.858, 6.115, 10.181], [4.87, 6.078, 11.503], [3.137, 3.019, 6.567], [5.168, 0.045, 8.111], [8.206, 8.943, 8.438], [1.458, 9.718, 9.48], [0.126, 0.5, 6.197], [1.202, 4.577, 5.678], [2.591, 0.856, 7.983], [2.476, 3.526, 11.525], [9.595, 8.329, 7.86], [6.825, 8.054, 6.121], [4.206, 5.716, 10.02], [2.78, 1.459, 6.482], [6.232, 0.382, 10.599], [8.992, 4.563, 5.876], [2.412, 4.737, 12.605], [10.44, 6.802, 5.885], [3.626, 3.533, 15.946], [10.389, 5.257, 6.358], [1.123, 7.566, 12.254], [3.793, 6.082, 8.495], [10.293, 8.179, 11.553], [9.547, 3.667, 9.996], [7.328, 0.726, 11.74], [3.939, 5.173, 5.382], [8.042, 10.459, 7.873], [7.034, 8.044, 7.75], [0.086, 0.824, 7.809], [4.993, 6.322, 7.452], [9.786, 8.22, 6.244], [7.77, 4.099, 6.866], [8.18, 8.814, 10.006], [9.235, 4.966, 9.085], [2.685, 8.698, 9.863], [6.305, 4.276, 6.207], [5.329, 0.082, 6.488], [9.115, 3.285, 11.522], [7.97, 1.132, 6.761], [10.423, 5.112, 7.993], [3.925, 5.312, 12.606], [1.658, 0.058, 19.36], [9.798, 5.527, 17.807], [5.734, 7.024, 23.586], [9.807, 7.032, 19.985], [4.782, 3.506, 19.975], [4.876, 5.541, 17.58], [4.67, 10.469, 20.001], [7.456, 4.931, 15.991], [8.497, 1.772, 21.824], [1.777, 8.769, 23.213], [4.363, 0.02, 22.114], [0.827, 1.662, 14.735], [9.611, 3.522, 22.113], [2.99, 6.828, 17.953], [5.775, 5.267, 21.63], [7.393, 5.61, 19.222], [8.152, 0.331, 15.664], [4.621, 7.019, 19.916], [8.176, 7.018, 23.639], [2.924, 0.02, 23.637], [3.248, 5.27, 21.825], [3.538, 9.134, 14.004], [0.484, 7.022, 23.585], [0.86, 9.939, 15.709], [5.734, 3.52, 23.588], [0.527, 8.768, 21.628], [2.925, 3.52, 23.641], [1.776, 5.27, 23.213], [8.176, 0.019, 23.637], [7.029, 8.769, 23.214], [10.33, 4.074, 15.478], [1.777, 1.768, 23.213], [1.846, 7.019, 19.646], [0.525, 5.27, 21.627], [9.63, 0.018, 19.932], [8.463, 7.08, 18.376], [1.68, 8.315, 17.581], [3.248, 1.771, 21.824], [8.499, 8.769, 21.824], [8.496, 5.271, 21.823], [5.557, 5.282, 19.471], [4.409, 8.299, 17.667], [2.031, 6.268, 16.133], [7.514, 8.68, 19.371], [8.176, 3.521, 23.64], [5.775, 1.762, 21.631], [0.722, 7.895, 15.805], [0.524, 1.761, 21.629], [1.774, 4.182, 16.387], [7.35, 1.471, 18.999], [7.028, 1.768, 23.215], [5.538, 8.815, 19.334], [2.092, 10.378, 14.039], [0.488, 5.337, 19.486], [0.41, 1.58, 19.297], [5.522, 1.697, 19.491], [4.362, 3.521, 22.117], [0.706, 8.811, 19.364], [2.925, 7.019, 23.638], [5.776, 8.768, 21.63], [1.353, 2.371, 17.398], [9.613, 0.021, 22.112], [7.028, 5.27, 23.215], [3.248, 8.77, 21.824], [0.484, 3.522, 23.583], [4.363, 7.022, 22.114], [5.735, 0.021, 23.586], [0.484, 0.02, 23.585], [9.814, 1.044, 17.609], [8.259, 10.354, 18.213], [1.306, 5.936, 12.305], [9.613, 7.02, 22.112], [4.037, 9.52, 10.177], [5.991, 9.388, 14.853], [5.876, 1.798, 15.691], [0.564, 1.082, 16.358], [1.118, 8.282, 13.738], [8.036, 2.095, 11.324], [6.728, 0.494, 14.893], [9.149, 5.253, 16.078], [2.328, 8.051, 11.309], [9.582, 6.904, 15.623], [6.933, 7.374, 17.07], [4.214, 1.971, 16.249], [9.672, 8.74, 17.881], [10.278, 3.483, 19.919], [5.731, 8.55, 16.465], [0.395, 3.166, 14.029], [4.278, 1.739, 17.904], [3.282, 0.818, 15.486], [6.106, 5.944, 16.307], [2.078, 4.864, 18.286], [4.898, 8.11, 13.83], [6.675, 0.987, 13.229]]}, "structure_after_r2SCAN": {"cell_angstrom": [10.5, 10.5, 29.0], "elements": "O O O O Si O O Si O O O Si O O Si O O Si O O O O O O O O O O Si O Si O Si O O Si O Si O O O O Si O Si O O Si O O Si Si Si O O Si O O O O O Si Si O Si Si O Si Si Si O O O O O O O O O O O Hf Hf O Hf Hf O O O O O O O O O O O O O Hf O Hf O Hf O O O Hf O O O O Hf O O O O O Hf O Hf O Hf Hf Hf Hf Hf Hf Hf Hf O O O Hf Hf O O Hf O O O Hf O Hf O O O Al O O V Al O O O V O O Al Al O O Al O Al O", "tags": "1011110101001111001100110100100110001000100101010101011100000001010010011121111122212121112221212222221212111222111122121121111121221222222211121111111111111111111111", "positions_angstrom": [[1.343, 1.815, 10.08], [8.316, 8.392, 5.538], [6.425, 5.336, 11.241], [4.045, 1.65, 10.166], [2.677, 1.961, 11.036], [10.431, 2.755, 12.298], [6.318, 6.711, 5.359], [4.879, 0.31, 9.708], [1.421, 1.264, 5.613], [5.212, 7.495, 11.966], [6.534, 1.057, 6.038], [5.37, 5.598, 6.051], [3.053, 7.554, 8.796], [8.578, 4.496, 12.252], [8.734, 8.481, 11.496], [2.544, 0.928, 12.263], [9.181, 1.003, 5.679], [1.27, 0.757, 8.91], [7.989, 7.239, 12.264], [8.349, 9.915, 12.158], [0.269, 9.429, 5.814], [5.67, 9.144, 5.846], [6.547, 9.759, 17.242], [2.071, 3.992, 13.888], [2.613, 5.385, 7.654], [5.424, 6.935, 14.981], [7.86, 4.992, 8.215], [8.038, 2.604, 7.396], [7.942, 5.792, 11.518], [3.978, 0.631, 5.814], [2.709, 4.539, 6.27], [8.894, 6.078, 10.211], [4.961, 6.013, 11.405], [3.137, 3.019, 6.567], [5.168, 0.045, 8.111], [8.206, 8.943, 8.438], [1.447, 9.718, 9.482], [0.126, 0.5, 6.197], [1.202, 4.577, 5.678], [2.591, 0.856, 7.983], [2.624, 3.534, 11.403], [9.595, 8.329, 7.86], [6.825, 8.054, 6.121], [4.262, 5.635, 9.967], [2.78, 1.459, 6.482], [6.272, 0.311, 10.574], [8.992, 4.563, 5.876], [2.521, 4.708, 12.504], [10.44, 6.802, 5.885], [3.807, 3.428, 15.788], [10.389, 5.257, 6.358], [1.136, 7.481, 12.217], [3.793, 6.082, 8.495], [10.288, 8.088, 11.548], [9.528, 3.621, 9.922], [7.359, 0.648, 11.717], [3.939, 5.173, 5.382], [8.042, 10.459, 7.873], [7.034, 8.044, 7.75], [0.086, 0.824, 7.809], [4.993, 6.322, 7.452], [9.786, 8.22, 6.244], [7.77, 4.099, 6.866], [8.189, 8.751, 10.005], [9.235, 4.966, 9.085], [2.682, 8.709, 9.866], [6.305, 4.276, 6.207], [5.329, 0.082, 6.488], [9.18, 3.193, 11.445], [7.97, 1.132, 6.761], [10.423, 5.112, 7.993], [4.003, 5.347, 12.558], [1.904, -0.135, 19.156], [10.057, 5.144, 17.572], [5.992, 6.766, 23.289], [10.043, 6.813, 19.646], [5.069, 3.259, 19.672], [5.088, 5.361, 17.319], [4.964, 10.185, 19.711], [7.619, 4.731, 15.759], [8.755, 1.514, 21.527], [2.035, 8.511, 22.915], [4.621, -0.238, 21.816], [0.959, 1.474, 14.502], [9.869, 3.264, 21.816], [3.242, 6.635, 17.752], [6.033, 5.009, 21.333], [7.641, 5.473, 18.878], [8.351, 0.194, 15.377], [4.875, 6.773, 19.629], [8.434, 6.76, 23.342], [3.182, -0.238, 23.34], [3.506, 5.012, 21.528], [3.651, 8.941, 13.826], [0.742, 6.764, 23.287], [1.158, 9.827, 15.598], [5.992, 3.262, 23.291], [0.785, 8.51, 21.33], [3.183, 3.262, 23.343], [2.034, 5.012, 22.915], [8.434, -0.239, 23.34], [7.287, 8.511, 22.917], [10.488, 3.865, 15.245], [2.035, 1.51, 22.916], [2.089, 6.81, 19.422], [0.783, 5.012, 21.329], [9.881, -0.225, 19.643], [8.773, 6.863, 17.936], [2.004, 8.192, 17.407], [3.506, 1.513, 21.527], [8.757, 8.511, 21.526], [8.754, 5.013, 21.525], [5.84, 5.049, 19.174], [4.648, 8.118, 17.422], [2.125, 6.126, 15.991], [7.838, 8.473, 19.01], [8.434, 3.263, 23.343], [6.033, 1.504, 21.334], [0.826, 7.815, 15.796], [0.782, 1.503, 21.331], [1.927, 4.053, 16.192], [7.582, 1.262, 18.742], [7.286, 1.51, 22.918], [5.853, 8.543, 19.047], [2.257, 10.229, 13.853], [0.732, 5.106, 19.228], [0.653, 1.376, 19.05], [5.739, 1.435, 19.191], [4.62, 3.263, 21.82], [0.966, 8.616, 19.14], [3.183, 6.761, 23.341], [6.034, 8.51, 21.333], [1.56, 2.212, 17.17], [9.871, -0.237, 21.814], [7.286, 5.012, 22.918], [3.506, 8.512, 21.526], [0.742, 3.264, 23.285], [4.621, 6.764, 21.817], [5.993, -0.237, 23.289], [0.742, -0.238, 23.287], [10.02, 0.879, 17.363], [8.492, 10.18, 17.942], [1.363, 5.856, 12.22], [9.871, 6.762, 21.814], [4.018, 9.55, 10.176], [6.126, 9.267, 14.61], [6.109, 1.726, 15.656], [0.762, 0.957, 16.142], [1.148, 8.14, 13.71], [8.145, 1.965, 11.282], [6.85, 0.385, 14.796], [9.312, 4.976, 15.876], [2.321, 8.058, 11.306], [9.647, 6.722, 15.721], [7.103, 7.208, 16.815], [4.391, 1.859, 16.052], [10.01, 8.555, 17.527], [10.502, 3.248, 19.672], [5.923, 8.384, 16.192], [0.586, 2.994, 13.825], [4.378, 1.481, 17.683], [3.535, 0.752, 15.144], [6.29, 5.779, 16.04], [2.356, 4.656, 18.09], [5.057, 8.005, 13.616], [6.668, 0.981, 13.169]]}, "run_times": ["melt and quench of 2 cells with the learned potential PET-MAD, 64 runs (166 atoms): 2,394 to 5,449 s each on 4 vCPUs (AMD EPYC, Intel Xeon).", "r²SCAN relaxation, 128 runs (166 atoms): 111 to 646 s each on 16 vCPUs (AMD EPYC, Intel Xeon).", "HSE06 single point, 4 runs (166 atoms): 408 to 1,117 s each on 16 vCPUs (AMD EPYC, Intel Xeon)."]}